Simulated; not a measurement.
{"formula": "Cu7P12S9Br7", "space_group": "P6_3mc", "property": "elastic stiffness", "method": {"name": "r²SCAN, from the stresses under strains of about 1% with the atoms relaxed, at 0 K", "program": "dft", "known_error": "In our tests of r²SCAN on semiconductors and insulators without moments, the bulk modulus was typically 6% from the measured one (167 crystals), and the shear modulus 4%, mostly too high (57)."}, "notes": ["The constants are the independent ones, in Voigt's notation, with x along a and y in the plane of a and b.", "The first three moduli are a polycrystal's, as Hill's means of Reuss's and Voigt's bounds, and they give the sound speeds and the Debye temperature. The hydrostatic bulk modulus is a single crystal's, in the limit of zero pressure. The minimum conductivity is Cahill's estimate of what vibrations alone would carry in the same solid fully disordered, at high temperature, and isn't the crystal's.", "An elastically stable crystal can still have unstable vibrations.", "The remaining notes are on the crystal's structure and ground state.", "r²SCAN puts Cu's and Ag's filled d levels too high, so such a compound's gap is typically 0.6 to 1.1 eV too narrow, and can close."], "structure": {"cell": {"a": 16.816, "c": 6.516}, "sites": [["Cu", "2b", "1/3", "2/3", 0], ["Cu", "6c", 0.0812, 0.9188, 0.0294], ["Cu", "6c", 0.4527, 0.5473, 0.5194], ["P", "6c", 0.1507, 0.8493, 0.1373], ["P", "6c", 0.2607, 0.7393, 0.12], ["P", "12d", 0.1681, 0.4749, 0.3957], ["S", "6c", 0.2048, 0.7952, 0.9209], ["S", "12d", 0.072, 0.3394, 0.3216], ["Br", "2b", "1/3", "2/3", 0.6333], ["Br", "6c", 0.0779, 0.9221, 0.6524], ["Br", "6c", 0.468, 0.532, 0.887]], "relaxed_in": "r²SCAN", "starting_structure": "a calculated one from the Open Quantum Materials Database"}, "values": {"bulk_modulus_GPa": 25.3, "shear_modulus_GPa": 12.6, "young_modulus_GPa": 32.5, "poisson_ratio": 0.29, "elastically_stable": true, "elastic_constants_GPa": {"C11": 53.1, "C12": 23.1, "C13": 14.8, "C33": 29.5, "C44": 10.9}, "density_g_per_cm3": 3.46, "hydrostatic_bulk_modulus_GPa": 23.8, "bulk_modulus_bounds_GPa": [23.8, 26.8], "shear_modulus_bounds_GPa": [12.4, 12.9], "universal_anisotropy_index": 0.33, "bulk_over_shear_modulus": 2.0, "young_moduli_along_x_y_z_GPa": [40.3, 40.3, 23.8], "linear_compressibilities_along_x_y_z_per_TPa": [8.12, 8.12, 25.7], "longitudinal_sound_speed_km_per_s": 3.49, "transverse_sound_speed_km_per_s": 1.91, "mean_sound_speed_km_per_s": 2.13, "debye_temperature_K": 224, "minimum_lattice_thermal_conductivity_W_per_m_K": 0.51}, "ground_state": {"method": "r²SCAN", "program": "dft", "energy_above_hull_meV_per_atom": 0, "magnetic_order": "none"}, "run_times": {"this_property": ["r²SCAN relaxation in a fixed cell for the elastic constants, 5 runs (70 atoms, 20 k-points): from 34 s (4 steps) to 3.7 min (6 steps) on 16 vCPUs, summing to 9.9 min."]}}